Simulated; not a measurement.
{"material": "amorphous Fe₅₇B₂₂Ni₁₄Si₇", "nominal_atomic_percent": {"B": 22.0, "Fe": 57.0, "Ni": 14.0, "Si": 7.0}, "how_its_cells_were_made": "The learned potential PET-OMat-S 1.0 cooled 4 melts of about 100 atoms (starting temperature 2600 to 2700 K) at 70 to 73 K/ps, with its pressure corrected to DFT's, to 45% of their starting temperature, and then to 300 K in a few ps. VASP, in r²SCAN at one k-point, with collinear spin from a ferromagnetic start, then relaxed each glass's atoms and volume at 0 K. So fast a quench leaves more disorder than a real glass has, and the composition may really crystallise or unmix.", "cell": "Number 2 of 4. One cell's values scatter about the glass's.", "atoms_in_the_cell": {"B": 22, "Fe": 57, "Ni": 14, "Si": 7}, "structure": {"method": "A learned potential's quench, relaxed in r²SCAN by VASP.", "cubic_cell_side_angstrom": 10.084, "positions_angstrom": {"B": [[2.55, 9.12, 8.37], [2.78, 5.12, 6.77], [5.72, 4.55, 8.61], [8.81, 5.21, 6.01], [10.07, 2.19, 6.86], [6.42, 2.19, 3.48], [3.05, 2.8, 9.34], [7.54, 0.01, 6.78], [1.29, 8.58, 1.23], [4.66, 7.63, 1.3], [2.3, 1.09, 2.45], [7.5, 7.73, 1.78], [2.39, 6.06, 9.61], [6.66, 7.99, 4.59], [0.97, 1.67, 3.39], [7.6, 2.15, 4.83], [0.97, 4.22, 1.68], [5.62, 4.51, 5.3], [9.46, 4.88, 4.34], [5.57, 7.12, 8.03], [6.48, 4.83, 0.15], [3.53, 5.04, 3.45]], "Fe": [[7.65, 6.56, 3.49], [3.5, 1.77, 0.95], [8.57, 8.01, 9.65], [3.06, 9.29, 2.21], [8.29, 8.97, 3.45], [1.48, 5.32, 3.55], [9.87, 1.94, 8.94], [4.45, 1.08, 3.36], [7.34, 5.91, 8.56], [8.25, 8.51, 5.74], [4.75, 6.19, 9.69], [1.92, 3.14, 7.48], [1.42, 6.37, 1.32], [7.93, 1.91, 7.1], [9.82, 9.95, 0.27], [9.56, 7.73, 1.76], [3.33, 7.13, 7.86], [3.45, 6.9, 2.72], [3.18, 4.8, 1.29], [0.89, 2.08, 1.2], [7.05, 6.41, 6.01], [3.47, 4.62, 8.62], [4.87, 5.55, 6.89], [9.42, 4.12, 7.87], [4.83, 2.94, 7.65], [5.34, 8.15, 6.17], [9.27, 0.8, 5.25], [6.55, 0.16, 4.79], [4.72, 9.0, 8.59], [0.94, 7.98, 9.29], [2.79, 6.71, 5.37], [7.28, 4.22, 4.16], [9.08, 3.29, 5.51], [2.27, 0.39, 4.38], [3.09, 7.98, 0.17], [4.94, 3.62, 3.02], [7.56, 9.68, 1.31], [5.62, 2.49, 5.33], [9.74, 3.11, 3.11], [1.33, 2.52, 5.2], [9.17, 3.89, 0.43], [3.26, 9.34, 6.41], [3.5, 3.99, 5.23], [9.21, 6.81, 7.39], [6.11, 1.62, 1.47], [7.12, 8.4, 7.84], [9.86, 5.93, 9.74], [5.17, 6.29, 4.35], [7.21, 3.03, 9.19], [4.97, 3.52, 0.28], [7.48, 0.42, 9.07], [6.27, 7.92, 0.08], [5.8, 8.41, 2.75], [0.39, 9.96, 2.63], [9.77, 6.82, 4.78], [9.43, 9.6, 7.72], [1.31, 0.63, 6.87]], "Ni": [[3.24, 1.01, 8.35], [1.4, 4.05, 9.77], [8.13, 1.3, 3.03], [4.96, 9.77, 0.88], [7.21, 3.69, 1.79], [6.99, 4.12, 6.83], [2.44, 3.11, 2.97], [9.42, 5.33, 2.39], [0.91, 4.85, 5.83], [5.61, 0.57, 7.09], [1.3, 5.81, 7.92], [0.6, 8.97, 5.14], [5.6, 5.78, 1.89], [7.8, 6.04, 0.89]], "Si": [[1.39, 7.84, 3.34], [8.5, 1.76, 0.85], [3.95, 8.65, 4.29], [1.23, 7.99, 6.97], [2.02, 0.15, 0.06], [5.31, 1.31, 9.32], [3.52, 1.62, 6.03]]}}, "density": {"method": "The volume that VASP's r²SCAN gave after the learned potential's quench.", "known_error": "Against 31 measured amorphous metals it was 3% high on average, and its root-mean-square error in a change was 9%.", "g_per_cm3": 7.19}}